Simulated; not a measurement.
{"formula": "Ba3LaRuIrO9", "space_group": "P6_3mc", "property": "dielectric response", "method": {"name": "PBEsol+U (U = 3.5 eV on Ru) perturbation theory, at 0 K", "program": "dft", "known_error": "In our tests of PBEsol on magnetic insulators, nearly all with a U, the electronic permittivity was typically 17% above the measured one (17 crystals, whose mean errors ran from 5 to 40%), and the static one typically 15% off, mostly too high, and at worst by about 43% (19, many measured at room temperature), but no tested crystal had a moment on a 4d or 5d metal."}, "notes": ["The values leave out spin–orbit coupling.", "The remaining notes are on the crystal's structure and ground state.", "The magnetic orders were compared without spin–orbit coupling, which is strong on Ru, and can change which is lowest.", "r²SCAN can choose the wrong magnetic order, or give one to a crystal that really has none."], "caution": "The crystal's structure or ground state is in some doubt; see the notes after the results.", "structure": {"cell": {"a": 5.953, "c": 15.048}, "sites": [["Ba", "2a", 0, 0, 0], ["Ba", "2b", "1/3", "2/3", 0.1397], ["Ba", "2b", "1/3", "2/3", 0.8528], ["La", "2a", 0, 0, 0.2476], ["Ru", "2b", "1/3", "2/3", 0.4169], ["Ir", "2b", "1/3", "2/3", 0.5815], ["O", "6c", 0.1795, 0.8205, 0.3466], ["O", "6c", 0.1788, 0.8212, 0.6566], ["O", "6c", 0.4915, 0.5085, 0.4974]], "relaxed_in": "r²SCAN", "starting_structure": "a calculated one from the Materials Project"}, "values": {"static_permittivity": null, "electronic_permittivity": null, "ionic_permittivity": null, "refractive_index": null, "principal_refractive_indices": null, "birefringence": null, "reflectance_below_the_gap": null, "electronic_polarisability_Å3_per_formula_unit": null, "static_permittivity_tensor": null, "electronic_permittivity_tensor": null, "born_charges_e": null, "infrared_active_frequencies_cm-1": null, "permittivity_that_each_adds": null, "other_optical_frequencies_cm-1": null, "highest_polar_longitudinal_frequency_cm-1": null}, "ground_state": {"method": "r²SCAN", "program": "dft", "energy_above_hull_meV_per_atom": 3, "magnetic_order": "antiferromagnetic"}, "notes_on_the_results": {"notes": ["No permittivity is given. In r²SCAN the gap is under 0.3 eV, so the crystal was relaxed again in PBEsol+U, with a U of 3.5 eV on Ru. These results are for that crystal, and the structure that is given is the one from which it began. The new cell is 1.6% smaller. In PBEsol+U the crystal has no gap, so it screens a steady field completely.", "The remaining notes are on the crystal's structure and ground state.", "The ground state's band edges weren't searched for again with spin–orbit coupling, so its gap with that may be too wide.", "Without a U, the gap in r²SCAN of a compound with moments on an open d shell can be several times too narrow."]}, "run_times": {"this_property": ["PBEsol+U single point, 7 runs (60 atoms, spin-polarised): from 23 s (12 k-points) to 3.4 min (120 k-points) on 16 vCPUs (Intel Xeon), summing to 6.4 min.", "PBEsol+U search for the lowest filling of the orbitals (60 atoms, 4 k-points, spin-polarised, light settings): 4.1 min on 4 vCPUs (Intel Xeon).", "PBEsol+U relaxation (60 atoms, 40 k-points, spin-polarised, 7 steps): 2.5 min on 16 vCPUs (Intel Xeon).", "PBEsol+U single point with band energies (60 atoms, 120 k-points, bands at 84 k-points, spin-polarised): 5.4 min on 16 vCPUs (Intel Xeon).", "Together these used 4.1 vCPU-hours."]}}